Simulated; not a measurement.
{"film": "amorphous InGaZnO₄ (cooled at 270 K/ps)", "defect": "one added H", "method": "Plane-wave PAW DFT in VASP 6.6.1, with the potentials In_d, Ga_d_GW, Zn, O and H, at 450 eV, in a periodic amorphous cell of about 72 metal atoms, made self-consistent at the one k-point (¼, ¼, ¼). Each run begins with a rough one in PBEsol, which in a charged cell gives a BRMIX warning, as it starts from neutral atoms. Every run is a single point at a structure that r²SCAN relaxed in our DFT code, in a cell that a learned potential had quenched. A defect's structure is a minimum from a search about one site. It needn't be the lowest there, nor its charge the stable one. The cell has one defect for about 100 O, and a uniform background cancels any charge. Its O are matched to the perfect film's by the least movement, which also names any vacant site, and a distance from the defect is from the nearest of that site and its H. r²SCAN and LAK are meta-GGAs, and HSE06 is a screened hybrid. A shift is a core electron's binding energy, as XPS sees it, less its element's mean in the perfect cell. An initial-state shift has no hole, and is that of the depth of r²SCAN's 1s level, for the metals too. A shift with the hole comes from the cost in total energy of taking an electron from one atom's O 1s, In 3d, Ga 2p or Zn 2p shell and out of the cell, while the valence electrons relax, without spin, and the atoms and the other core electrons are held. That cost less the 1s level's depth is set against its mean over eight O, or two atoms of that metal, drawn at random from the perfect cell, and the difference is added to the initial-state shift. A defect's cell is aligned with the perfect one on the levels of the half of the atoms that lie furthest from the defect. The atoms described are any hydroxyl's O, the nearest metal to any H on metal and, where electrons are trapped, the nearby metal or pair of metals whose spheres gain most s electrons in r²SCAN. Beside an H, those must also match the metals that hold the electrons in our DFT code. If that leaves no O or no metal, the most changed one is added, which is that within 4 Å whose 1s level the defect moves most, up or down. In, Ga and Zn count as bonded to O within 2.65, 2.35 and 2.5 Å, and to H within 2.45, 2.2 and 2.25, and H to O within 1.3.", "film's_making": "The film is modelled by 8 cubic, periodic and stoichiometric cells of 168 atoms, with no surface and no hydrogen of their own. A learned potential cooled each from a melt, at 270 K/ps from 1,900 to 700 K, at no pressure. r²SCAN relaxed the cells to zero pressure, though a cube keeps a shear stress of about 1 GPa, and aged them: it put a vacancy (neutral, and +2) or a proton at each O, or a hydride beside each metal atom, relaxed, undid that and relaxed again, and kept any form that was over 0.04 eV lower with no O–O or metal–metal bond. A wider search can still find lower ones. A sputtered or ALD film isn't made so, and its structure may differ.", "known_errors": "An initial-state shift can have the wrong sign beside a defect: in our first 450 or so defects, r²SCAN's hole added 0.4 to 1.0 eV at a hydroxyl, and took 0.3 to 1.0 eV from a metal with trapped electrons, 0.2 ± 0.1 from a hydride's metal and 0.1 ± 0.2 from an O beside a vacancy. Beside a charged defect that was alone, with no free carriers, the shifts would be roughly 0.2 eV higher for each positive charge and lower for each negative one, which can be 100% of them, and that isn't added. The few drawn atoms leave the zero of the shifts with a hole unsure by about 0.04 eV, or 8% of a shift of 0.5 eV. In five defects' cells, a cutoff of 600 eV or four k-points moved r²SCAN's shifts by at most 0.01 eV, or 2% of their mean size. Between gases, such shifts were within about 5% of those of PySCF with all electrons, though each metal had only two or three gases. No larger cell was tried, and no second code has repeated a film.", "lab_check": "Against hydroxyls' measured O 1s shifts in eight crystalline hydroxides and oxyhydroxides, r²SCAN's were 14% (0.16 eV) off on average, mostly too small, which passes our bar of 25%. LAK's and HSE06's were 12% off. In amorphous InGaZnO₄, ZnGa₂O₄ and ZnAl₂O₄, seven separations of O 1s from a metal's line, less the same in that metal's own oxide, were 92% (0.23 eV) off in r²SCAN, which misses that bar, though the sources themselves scatter by 0.1 to 0.3 eV. The shifts of metal–metal bonds in GaSe and InSe had the right sign and were 33% too small, but are too few for a test. No shift at a vacancy or a hydride was checked.", "series": "XPS shifts: added H atoms in amorphous InGaZnO₄ (cooled at 270 K/ps)", "cell": {"name": "cell 4, site 84", "atoms_with_no_defect": "In24 Ga24 Zn24 O96", "side_Å": 12.87, "film's_density_g/cm³": 5.75}, "charge": "−1", "hydrogen_is": "a hydroxyl", "atoms_within_4_Å_of_the_defect_or_described_below,_by_their_numbers_in_this_cell,_xyz_in_Å": "H 168: 0.00 0.00 0.00; O 78: -0.86 0.52 0.14; O 128: 1.29 -1.00 -0.09; Ga 40: -0.84 1.44 1.82; Zn 59: -2.19 -1.34 0.17; Ga 34: -1.14 1.59 -1.67; O 84: 0.50 0.85 -2.45; O 83: -1.11 -2.04 -1.36; In 14: 1.64 -0.86 2.00; Ga 43: 0.65 -2.58 -0.91; O 132: 0.73 1.07 2.67; O 153: -0.29 -1.53 2.61; In 20: 2.72 -0.27 -1.47; O 117: 2.53 1.69 -0.66; O 90: -0.07 3.12 -1.44; Ga 37: 1.50 2.41 -2.05; O 120: -2.67 2.31 -0.75; O 125: 0.62 -3.58 0.64; O 147: -3.48 -0.57 -1.18; O 113: -1.12 3.24 1.70; O 139: -3.35 -1.03 1.65; In 19: -2.37 -1.04 -2.97; O 161: -2.31 1.24 2.97; O 156: -2.14 1.11 -3.17", "about_this_form": ["In r²SCAN this form's highest filled level lies over the conduction edge or within 0.3 eV of it, so in a larger cell the band may take its electrons.", "Its H is bonded as at charge +1, and metals nearby trap the two further electrons. Except in Ga-rich films with no In, such forms nearly always lie over their site's form at +1 in HSE06, even with the Fermi level at the conduction edge.", "The film doesn't go back once this defect is undone, so its changes include a lasting rearrangement."], "atoms": [{"line": "O 1s of atom 78", "is": "a hydroxyl's O", "neighbours_(and_how_many_O_each_metal_has)": "Ga at 1.92 Å (4 O), Ga at 2.12 Å (5 O), Zn at 2.28 Å (5 O); H at 1.014 Å", "from_the_defect_Å": 1.01, "in_the_perfect_film": "Ga at 1.83 Å (4 O), Ga at 1.93 Å (5 O), Zn at 1.95 Å (4 O)", "moved_from_there_Å": 0.17, "initial-state_shift_in_r²SCAN_eV": 1.55, "of_which_the_change_from_the_perfect_film_eV": 1.33, "shift_with_the_hole_eV": {"r²SCAN": 2.07, "LAK": 2.21, "HSE06": 2.12}}, {"line": "In 3d of atom 20", "is": "a metal with a share of the trapped electrons", "neighbours": "O at 2.12, 2.14 and 2.18 Å; nearest metal In at 2.90 Å", "from_the_defect_Å": 3.11, "in_the_perfect_film": "O at 2.02, 2.12, 2.12, 2.14 and 2.23 Å; nearest metal Ga at 2.94 Å", "moved_from_there_Å": 0.52, "s_electrons_gained_in_r²SCAN": 0.2, "initial-state_shift_in_r²SCAN_eV": 0.13, "of_which_the_change_from_the_perfect_film_eV": 0.04, "shift_with_the_hole_eV": {"r²SCAN": -0.53, "LAK": -0.57, "HSE06": -0.63}}], "other_atoms_within_4_Å": {"columns": "the atom (and its neighbours), its distance from the defect in Å, its initial-state shift in r²SCAN, and the change in that from the perfect film, in eV", "rows": ["O 128 (In2Ga) 1.64 0.23 0.30", "Ga 40 (4 O) 2.47 0.51 0.45", "Zn 59 (5 O, was 4 O) 2.57 0.34 0.23", "Ga 34 (5 O) 2.57 0.14 0.19", "O 84 (Ga2Zn, was InGa2Zn) 2.64 -0.10 -0.18", "O 83 (InGa2Zn) 2.69 0.33 0.00", "In 14 (5 O) 2.72 0.17 0.13", "Ga 43 (4 O, was 5 O) 2.81 -0.03 0.14", "O 132 (In3Ga) 2.97 0.36 0.01", "O 153 (In2Zn2) 3.03 0.07 0.28", "O 117 (InGa2) 3.11 0.20 -0.08", "O 90 (InGa2) 3.44 0.07 0.04", "Ga 37 (4 O) 3.51 0.02 -0.10", "O 120 (Ga3, was InGa3) 3.61 0.04 -0.05", "O 125 (InGaZn) 3.69 -0.20 0.46", "O 147 (InGaZn2) 3.72 0.36 -0.20", "O 113 (In2GaZn) 3.82 0.57 0.07", "O 139 (In2Zn, was In3Zn) 3.87 -0.13 -0.03", "In 19 (6 O) 3.95 0.11 -0.09", "O 161 (In2Ga2) 3.96 0.23 0.20", "O 156 (InGa2) 3.98 -0.10 -0.08"]}, "initial-state_shifts_in_r²SCAN_of_the_cell's_95_O_other_than_a_hydroxyl's": {"mean_change_from_the_perfect_film_of_the_14_within_4_Å_eV": 0.05, "greatest_eV": {"here": 0.69, "at_the_same_sites_in_the_perfect_film": 0.72}, "number_over_+0.8_eV": {"here": 0, "at_the_same_sites_in_the_perfect_film": 0}}, "rough_addition_to_the_shifts_beside_the_defect_if_it_were_alone,_with_no_background_or_free_carriers,_as_a_point_charge_in_the_film's_calculated_static_permittivity_eV": -0.21, "mean_seconds_for_one_hole_on_16_vCPUs,_with_the_last_two_starting_from_r²SCAN's_orbitals": {"the start in PBEsol": 305, "r²SCAN": 535, "LAK": 578, "HSE06": 2909}, "run_times": ["r²SCAN ground state, with core levels and field gradients, in VASP, 2 runs (168 to 169 atoms): 773 to 952 s each on 16 vCPUs (AMD EPYC, Intel Xeon).", "single points with a core hole in r²SCAN, then LAK, then HSE06, in VASP, 2 runs (169 atoms): 3,954 to 4,704 s each on 16 vCPUs (AMD EPYC, Intel Xeon).", "LAK ground state, with core levels and field gradients, in VASP (169 atoms): 550 s on 16 vCPUs (AMD EPYC).", "HSE06 ground state, with core levels and field gradients, in VASP (169 atoms): 4,164 s on 16 vCPUs (Intel Xeon)."]}